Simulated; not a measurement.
{"formula": "Ta4Ir5Sb5", "space_group": "I-4", "property": "effective masses", "method": {"name": "r²SCAN without spin–orbit coupling or phonons, as the bare bands' conductivity masses, averaged over each edge's carriers at 300 K", "program": "The DFT code and BoltzTraP2 26.3.1", "known_error": "In our tests against HSE06 with spin–orbit coupling, r²SCAN's mean masses were 8% off for the electrons of 12 semiconductors and 13% off for the holes of nine, which were mostly too light."}, "notes": ["A carrier's mass is the harmonic mean over directions.", "The distance to the next band is the least at one k-point, among the states within 0.1 eV of the edge.", "Spin–orbit coupling on its heavy atoms can change the masses markedly.", "Coordinates of k are in the reciprocal axes of the conventional cell."], "caution": "The crystal's structure or ground state is in some doubt; see the notes after the results.", "structure": {"cell": {"a": 9.732, "c": 6.221}, "sites": [["Ta", "8g", 0.0974, 0.1983, 0.2538], ["Ir", "2a", 0, 0, 0], ["Ir", "8g", 0.1089, 0.715, 0.4758], ["Sb", "2c", 0, 0.5, 0.25], ["Sb", "8g", 0.089, 0.2185, 0.7572]], "relaxed_in": "r²SCAN", "starting_structure": "a calculated one from the Open Quantum Materials Database"}, "values": {"electron_mass_mₑ": 0.64, "electron_masses_by_direction_mₑ": {"in the ab plane": 0.88, "along c": 0.41}, "electron_density_of_states_mass_mₑ": 1.1, "effective_density_of_conduction_states_at_300_K_per_cm3": 2.9e+19, "conduction_bottom_at": "zone-boundary point k = (0.5, 0.5, 0)", "distance_to_the_next_conduction_band_eV": 0.42, "hole_mass_mₑ": 0.93, "hole_masses_by_direction_mₑ": {"in the ab plane": 1.3, "along c": 0.58}, "hole_density_of_states_mass_mₑ": 2.6, "effective_density_of_valence_states_at_300_K_per_cm3": 1e+20, "valence_top_at": "zone-boundary point k = (0.5, 0, 0.5)", "distance_to_the_next_valence_band_eV": 0.04}, "ground_state": {"method": "r²SCAN", "program": "dft", "energy_above_hull_meV_per_atom": 0, "magnetic_order": "none"}, "notes_on_the_results": {"notes": ["The remaining notes are on the crystal's structure and ground state.", "Without spin–orbit coupling, a narrow gap in r²SCAN of a compound of Sb, Te, Hg or Tl can be too wide as well as too narrow."]}, "run_times": {"this_property": ["r²SCAN single point with band energies (14 atoms, 32 k-points, bands at 31 k-points): 21 s on 4 vCPUs (AMD EPYC).", "r²SCAN single point with band energies, 5 runs (14 atoms, 32 k-points): from 26 s (bands at 133 k-points) to 63 s (bands at 320 k-points) on 16 vCPUs (AMD EPYC), summing to 3.6 min.", "BoltzTraP2, band interpolation and Boltzmann transport (14 atoms, 6 bands, 603 irreducible k-points): 20 s on 4 vCPUs (AMD EPYC).", "Together these used 61 vCPU-minutes."]}}